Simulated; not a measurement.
{"molecule": "CoFCl(tmeda)", "what": "How chlorofluoro(tetramethylethylenediamine)cobalt ionises, takes up an electron and breaks into ions, in the gas", "formula": "C6H16ClCoFN2", "ligands": {"tmeda": "tetramethylethylenediamine"}, "about": "Each species is calculated as one molecule in vacuum, in its lowest form found. Molecules are chosen to fill series, and some have never been made.", "method": {"program": "PySCF 2.15.1, with density fitting. Our own code converges most of its orbitals, by direct minimisation, moves the atoms, and does some of its sums in a faster order.", "structures": "Relaxed in ωB97X-D3(BJ) and def2-TZVP (def2-SVP on C and H past 12 atoms), with core potentials beyond Kr, and with diffuse s and p functions for an anion. Differences of its forces gave the harmonic vibrations. Hirshfeld's charges and spins rest on spherical, spin-restricted Hartree–Fock atoms in their ground configurations, with fractional fillings.", "search": "A neutral's shapes, conformers and spins were searched with the learned potential OrbMol-v2, and then with DFT. Each ion was relaxed in its likely spins, first in def2-SVP, from the neutral's structure, from forms that the potential proposed and, with up to 8 atoms, from stretched and bent ones. It's the lowest form that any start reached, even if its bonds changed. Other isomers weren't searched for, and may lie lower. For CoFCl(tmeda)⁻, CoF(tmeda)⁻ and tmeda⁺, a low form with other bonds that the search had passed over was then tried in ωB97M-V. Whatever its spin, such a further form is given only if, with the shared terms, it's over 0.05 eV below the first in ωB97M-V, and below it in another functional too.", "energies": "Differences of single points on those structures, with all electrons and scalar relativity (X2C), in x2c-TZVPPall with diffuse s, p and d functions (on H, x2c-TZVPall with a diffuse s). Each electronic state is the lowest found in ωB97X-D3(BJ), and the other methods start from it. Open shells are unrestricted, and so is a singlet where that was found to lower it. The main method is ωB97M-V, whose VV10 term is added after convergence, and B2GP-PLYP is a double hybrid. Each species has the spin that is lowest in ωB97M-V, unless all three other functionals put another lower. PBE0, and r²SCAN more so, tend to spread a hole or an extra electron too widely, which makes such ions too stable. An anion counts only if it holds its electron, in ωB97M-V and at its own structure, since the energy of one that doesn't depends on the basis.", "shared_terms": "Every method's value includes the same spin–orbit shift, from two-component X2C with Boettger's screening, in a split-valence basis, with 30% exact and 70% non-collinear Slater exchange, whose spin part is scaled where a transition metal's spin would otherwise change. In tests that scaling itself lowered a state by up to 0.14 eV (2% of an ionisation energy), and which states had it isn't recorded. The shift can also miss much of a degenerate level's lowering, which matters most in small radicals of heavy metals. Adiabatic values and thresholds are for 0 K, with the same unscaled zero-point energies. Vertical ones have none. An affinity is positive where the anion lies below the neutral.", "neutrals_whose_search_was_refined_in_PBE0-D3(BJ)_in_dft": ["CoFCl(tmeda)", "CoCl(tmeda)", "tmeda"]}, "checks_against_measurements": ["On 24 measured vertical ionisation energies of transition metals' compounds (d⁰ and d¹⁰ halides and oxides, metallocenes and two carbonyls), ωB97M-V is off by a mean of 0.22 eV (2.3%), which passes the limit of 5% that was set beforehand, as do its trends. It had no case like this one, so this counts as unchecked.", "On 23 measured adiabatic ionisation energies of transition metals' compounds (small oxides, carbonyls, Cp compounds and three monofluorides), ωB97M-V is off by a mean of 0.22 eV (2.9%), which passes the limit of 5% that was set beforehand, as do its trends. It had no case like this one, so this counts as unchecked.", "On 36 measured adiabatic electron affinities of transition metals' compounds (mostly oxides and carbonyls, with only two halides), ωB97M-V is off by a mean of 0.20 eV (9.8%), which passes the limit of 12% that was set beforehand, as do its trends. It had no case like this one, so this counts as unchecked.", "On 14 measured vertical detachment energies (two thirds of them of metal halides' closed-shell anions), ωB97M-V is off by a mean of 0.13 eV (2.7%), but that is too few to judge. It gave no value for 1 more. Its mean signed error is -2.0%, and its largest is 0.22 eV. Its differences between related molecules are 17% off, and 5 of the 5 that are clearly not zero have the right sign. The other methods' mean errors are PBE0-D3(BJ) 11.1% on 14, r²SCAN-D4 15.0% on 14, B2GP-PLYP-D3(BJ) 5.4% on 14, CCSD(T) 1.2% on 14.", "On 16 measured thresholds of dissociative ionisation (of halomethanes, three hydrides and three carbonyls), ωB97M-V is off by a mean of 0.25 eV (2.1%), which passes the limit of 3% that was set beforehand, as do its trends. It had no case like this one, so this counts as unchecked.", "Vertical affinities and the other thresholds have no check of their own."], "check_of_the_search": "120 of these molecules, of up to 25 atoms, were drawn at random and calculated again from other starts, with twice the search. Of 63 main-group ones, 59 kept their ionisation energies and adiabatic affinity within 0.05 eV (about 0.5% of an ionisation energy), and in 1 a value changed by over 0.2 eV or only one search found the ion. Of 57 with a transition metal, 54 kept their ionisation energies and adiabatic affinity within 0.05 eV (about 0.5% of an ionisation energy), and in none a value changed by over 0.2 eV or only one search found the ion.", "check_in_a_second_code": "Psi4 1.11 repeated ωB97M-V's single points for 56 small molecules drawn at random, from its own first guess and with no search for the electronic state. Of 99 adiabatic ionisation energies and affinities, 88 agree within 0.02 eV (about 0.2% of an ionisation energy, or 1% of an affinity), and 9 differ by over 0.1 eV. In 8 of those Psi4's total energies are the higher, as they would be if it stopped in a higher state. The median difference is 0.3 meV. ", "doubts": ["Some of these results are doubtful; see the notes after them."], "ionisation": {"vertical_ionisation_energy": {"eV": {"ωB97M-V": 8.03, "PBE0-D3(BJ)": 7.67, "r²SCAN-D4": 7.17, "B2GP-PLYP-D3(BJ)": 8.04}, "agreement": "They agree on its sign, and span 0.87 eV (11% of ωB97M-V's).", "of_which_eV": {"spin–orbit": 0.0}}, "adiabatic_ionisation_energy": {"eV": {"ωB97M-V": 7.7, "PBE0-D3(BJ)": 7.37, "r²SCAN-D4": 6.9, "B2GP-PLYP-D3(BJ)": 7.7}, "agreement": "They agree on its sign, and span 0.80 eV (10% of ωB97M-V's).", "of_which_eV": {"zero-point": 0.05, "spin–orbit": 0.0}}, "the_ion's_relaxation_from_the_neutral's_structure_in_ωB97M-V_eV": -0.38, "the_orbital_that_is_emptied_in_ωB97M-V": {"percent_on": {"Co 3d": 86, "Cl 3p": 8, "F 2p": 6}, "rms_radius_Å": 1.1, "without_that_electron_it_is_a": "quintet"}}, "attachment": {"adiabatic_electron_affinity": {"the_ion_is": "loosely held pieces", "eV": {"ωB97M-V": 0.31, "PBE0-D3(BJ)": 0.24, "r²SCAN-D4": 0.42, "B2GP-PLYP-D3(BJ)": 0.11}, "agreement": "They agree on its sign, and span 0.31 eV (100% of ωB97M-V's).", "of_which_eV": {"zero-point": 0.11, "spin–orbit": 0.0}}, "anion's_vertical_detachment_energy": {"the_ion_is": "loosely held pieces", "eV": {"ωB97M-V": 2.59, "PBE0-D3(BJ)": 2.44, "r²SCAN-D4": 2.6, "B2GP-PLYP-D3(BJ)": 2.47}, "agreement": "They agree on its sign, and span 0.16 eV (6% of ωB97M-V's).", "of_which_eV": {"spin–orbit": 0.0}}, "the_extra_electron's_orbital_in_the_relaxed_anion_in_ωB97M-V": {"percent_on": {"Co 3d": 62, "Co 4s": 34}, "rms_radius_Å": 1.4, "without_that_electron_it_is_a": "quartet"}, "notes": ["At the neutral's structure, CoFCl(tmeda)⁻ isn't bound in these calculations, so no vertical affinity is given.", "CoFCl(tmeda)⁻ has 2 stretched or broken Co–N bonds (4.37, 4.83 Å). Without the long bonds, its pieces are CoFCl (Hirshfeld charge -0.87) and C6H16N2 (Hirshfeld charge -0.13).", "A spectrum is unlikely to show the adiabatic value, since that form is so unlike the neutral, and a barrier may lie between them.", "With its dipole of 7.8 D in ωB97M-V, the neutral probably does hold an electron at its own structure, in a diffuse orbital, by up to a few tenths of an eV."]}, "breaking": {"a_threshold_is": "The least energy that an electron has to bring, for two parts at rest in their lowest forms. An ion can appear later than that, since no barrier or rate of breaking is calculated, and attachment happens only at the molecule's resonances, which aren't calculated either. A negative threshold means that the step gives out energy. To break a bond into neutrals or an ion pair, an electron usually has to excite the molecule first, which can take several eV more than the energy given. Only the breaks that are listed were calculated, and another, such as one within a ligand or the loss of H2 or HX, may need less.", "breaks": [{"parts": [{"species": "CoCl(tmeda)", "name": "chloro(tetramethylethylenediamine)cobalt", "spins": {"CoCl(tmeda)": "triplet", "CoCl(tmeda)⁺": "quartet"}, "in_ωB97M-V_eV": {"adiabatic ionisation energy": 5.49}, "notes": ["The lowest form found of CoCl(tmeda)⁻ doesn't hold its electron in ωB97M-V."]}, {"species": "F", "name": "fluorine atom", "spins": {"F": "doublet", "F⁺": "triplet", "F⁻": "singlet"}, "in_ωB97M-V_eV": {"adiabatic ionisation energy": 17.43, "adiabatic electron affinity": 3.34}}], "thresholds": [{"bond dissociation energy at 0 K": "CoFCl(tmeda) → CoCl(tmeda) + F", "eV": {"ωB97M-V": 5.15, "PBE0-D3(BJ)": 5.12, "r²SCAN-D4": 5.07, "B2GP-PLYP-D3(BJ)": 4.89}, "agreement": "They agree on its sign, and span 0.26 eV (5% of ωB97M-V's).", "of_which_eV": {"zero-point": -0.08, "spin–orbit": 0.0}}, {"dissociative ionisation": "e⁻ + CoFCl(tmeda) → CoCl(tmeda)⁺ + F + 2 e⁻", "eV": {"ωB97M-V": 10.64, "PBE0-D3(BJ)": 10.47, "r²SCAN-D4": 10.58, "B2GP-PLYP-D3(BJ)": 10.59}, "agreement": "They agree on its sign, and span 0.17 eV (2% of ωB97M-V's).", "of_which_eV": {"zero-point": -0.05, "spin–orbit": -0.01}, "dissociation_energy_of_CoFCl(tmeda)⁺_into_these_in_ωB97M-V_eV": 2.94}, {"dissociative ionisation": "e⁻ + CoFCl(tmeda) → CoCl(tmeda) + F⁺ + 2 e⁻", "eV": {"ωB97M-V": 22.58, "PBE0-D3(BJ)": 22.55, "r²SCAN-D4": 22.6, "B2GP-PLYP-D3(BJ)": 22.26}, "agreement": "They agree on its sign, and span 0.34 eV (2% of ωB97M-V's).", "of_which_eV": {"zero-point": -0.08, "spin–orbit": 0.0}, "dissociation_energy_of_CoFCl(tmeda)⁺_into_these_in_ωB97M-V_eV": 14.88}, {"dissociative attachment": "e⁻ + CoFCl(tmeda) → CoCl(tmeda) + F⁻", "eV": {"ωB97M-V": 1.81, "PBE0-D3(BJ)": 1.9, "r²SCAN-D4": 1.78, "B2GP-PLYP-D3(BJ)": 1.54}, "agreement": "They agree on its sign, and span 0.36 eV (20% of ωB97M-V's).", "of_which_eV": {"zero-point": -0.08, "spin–orbit": 0.0}, "dissociation_energy_of_CoFCl(tmeda)⁻_into_these_in_ωB97M-V_eV": 2.12}, {"ion pair": "e⁻ + CoFCl(tmeda) → CoCl(tmeda)⁺ + F⁻ + e⁻", "eV": {"ωB97M-V": 7.31, "PBE0-D3(BJ)": 7.26, "r²SCAN-D4": 7.29, "B2GP-PLYP-D3(BJ)": 7.24}, "agreement": "They agree on its sign, and span 0.07 eV (1% of ωB97M-V's).", "of_which_eV": {"zero-point": -0.05, "spin–orbit": 0.0}}]}, {"parts": [{"species": "CoF(tmeda)", "name": "fluoro(tetramethylethylenediamine)cobalt", "spins": {"CoF(tmeda)": "triplet", "CoF(tmeda)⁺": "quartet", "CoF(tmeda)⁻": "quartet"}, "in_ωB97M-V_eV": {"adiabatic ionisation energy": 5.29, "adiabatic electron affinity, to CoF(tmeda)⁻ (as loosely held pieces)": -0.23}, "notes": ["CoF(tmeda)⁻ has 2 stretched or broken Co–N bonds (5.17, 5.28 Å). Without the long bonds, its pieces are CoF (Hirshfeld charge -0.83) and C6H16N2 (Hirshfeld charge -0.17).", "In the search's def2-SVP, the lowest form with the neutral's bonds is a quartet 0.1 eV higher, which may not be a minimum."]}, {"species": "Cl", "name": "chlorine atom", "spins": {"Cl": "doublet", "Cl⁺": "triplet", "Cl⁻": "singlet"}, "in_ωB97M-V_eV": {"adiabatic ionisation energy": 12.99, "adiabatic electron affinity": 3.59}}], "thresholds": [{"bond dissociation energy at 0 K": "CoFCl(tmeda) → CoF(tmeda) + Cl", "eV": {"ωB97M-V": 4.56, "PBE0-D3(BJ)": 4.61, "r²SCAN-D4": 4.43, "B2GP-PLYP-D3(BJ)": 4.77}, "agreement": "They agree on its sign, and span 0.34 eV (7% of ωB97M-V's).", "of_which_eV": {"zero-point": -0.07, "spin–orbit": -0.04}}, {"dissociative ionisation": "e⁻ + CoFCl(tmeda) → CoF(tmeda)⁺ + Cl + 2 e⁻", "eV": {"ωB97M-V": 9.84, "PBE0-D3(BJ)": 9.73, "r²SCAN-D4": 9.82, "B2GP-PLYP-D3(BJ)": 9.73}, "agreement": "They agree on its sign, and span 0.11 eV (1% of ωB97M-V's).", "of_which_eV": {"zero-point": -0.03, "spin–orbit": -0.04}, "dissociation_energy_of_CoFCl(tmeda)⁺_into_these_in_ωB97M-V_eV": 2.14}, {"dissociative ionisation": "e⁻ + CoFCl(tmeda) → CoF(tmeda) + Cl⁺ + 2 e⁻", "eV": {"ωB97M-V": 17.54, "PBE0-D3(BJ)": 17.58, "r²SCAN-D4": 17.46, "B2GP-PLYP-D3(BJ)": 17.65}, "agreement": "They agree on its sign, and span 0.19 eV (1% of ωB97M-V's).", "of_which_eV": {"zero-point": -0.07, "spin–orbit": -0.01}, "dissociation_energy_of_CoFCl(tmeda)⁺_into_these_in_ωB97M-V_eV": 9.84}, {"dissociative attachment": "e⁻ + CoFCl(tmeda) → CoF(tmeda)⁻ (as loosely held pieces) + Cl", "eV": {"ωB97M-V": 4.79, "PBE0-D3(BJ)": 4.77, "r²SCAN-D4": 4.73, "B2GP-PLYP-D3(BJ)": 4.93}, "agreement": "They agree on its sign, and span 0.20 eV (4% of ωB97M-V's).", "of_which_eV": {"zero-point": -0.16, "spin–orbit": -0.04}, "dissociation_energy_of_CoFCl(tmeda)⁻_into_these_in_ωB97M-V_eV": 5.1}, {"dissociative attachment": "e⁻ + CoFCl(tmeda) → CoF(tmeda) + Cl⁻", "eV": {"ωB97M-V": 0.97, "PBE0-D3(BJ)": 1.09, "r²SCAN-D4": 0.86, "B2GP-PLYP-D3(BJ)": 1.26}, "agreement": "They agree on its sign, and span 0.40 eV (41% of ωB97M-V's).", "of_which_eV": {"zero-point": -0.07, "spin–orbit": 0.0}, "dissociation_energy_of_CoFCl(tmeda)⁻_into_these_in_ωB97M-V_eV": 1.28}, {"ion pair": "e⁻ + CoFCl(tmeda) → CoF(tmeda)⁺ + Cl⁻ + e⁻", "eV": {"ωB97M-V": 6.26, "PBE0-D3(BJ)": 6.21, "r²SCAN-D4": 6.25, "B2GP-PLYP-D3(BJ)": 6.22}, "agreement": "They agree on its sign, and span 0.05 eV (1% of ωB97M-V's).", "of_which_eV": {"zero-point": -0.03, "spin–orbit": 0.0}}]}, {"parts": [{"species": "CoFCl", "name": "chlorofluorocobalt", "spins": {"CoFCl": "quartet", "CoFCl⁺": "quintet", "CoFCl⁻": "triplet"}, "in_ωB97M-V_eV": {"adiabatic ionisation energy": 10.9, "adiabatic electron affinity": 2.31}}, {"species": "tmeda", "name": "tetramethylethylenediamine", "spins": {"tmeda": "singlet", "tmeda⁺": "doublet"}, "in_ωB97M-V_eV": {"adiabatic ionisation energy": 7.19}, "notes": ["No form of tmeda⁻ was found that holds its electron and lies less than 1 eV above tmeda, in ωB97X-D3(BJ) and without zero-point energy."]}], "thresholds": [{"bond dissociation energy at 0 K": "CoFCl(tmeda) → CoFCl + tmeda", "eV": {"ωB97M-V": 2.32, "PBE0-D3(BJ)": 2.24, "r²SCAN-D4": 2.35, "B2GP-PLYP-D3(BJ)": 2.41}, "agreement": "They agree on its sign, and span 0.17 eV (7% of ωB97M-V's).", "of_which_eV": {"zero-point": -0.11, "spin–orbit": 0.0}}, {"dissociative ionisation": "e⁻ + CoFCl(tmeda) → CoFCl⁺ + tmeda + 2 e⁻", "eV": {"ωB97M-V": 13.22, "PBE0-D3(BJ)": 12.83, "r²SCAN-D4": 12.41, "B2GP-PLYP-D3(BJ)": 13.29}, "agreement": "They agree on its sign, and span 0.88 eV (7% of ωB97M-V's).", "of_which_eV": {"zero-point": -0.1, "spin–orbit": 0.0}, "dissociation_energy_of_CoFCl(tmeda)⁺_into_these_in_ωB97M-V_eV": 5.52}, {"dissociative ionisation": "e⁻ + CoFCl(tmeda) → CoFCl + tmeda⁺ + 2 e⁻", "eV": {"ωB97M-V": 9.51, "PBE0-D3(BJ)": 9.03, "r²SCAN-D4": 8.95, "B2GP-PLYP-D3(BJ)": 9.37}, "agreement": "They agree on its sign, and span 0.56 eV (6% of ωB97M-V's).", "of_which_eV": {"zero-point": -0.14, "spin–orbit": 0.0}, "dissociation_energy_of_CoFCl(tmeda)⁺_into_these_in_ωB97M-V_eV": 1.81}, {"dissociative attachment": "e⁻ + CoFCl(tmeda) → CoFCl⁻ + tmeda", "eV": {"ωB97M-V": 0.01, "PBE0-D3(BJ)": 0.07, "r²SCAN-D4": -0.07, "B2GP-PLYP-D3(BJ)": 0.29}, "agreement": "They disagree on its sign, and span 0.36 eV.", "of_which_eV": {"zero-point": -0.12, "spin–orbit": 0.0}, "dissociation_energy_of_CoFCl(tmeda)⁻_into_these_in_ωB97M-V_eV": 0.32}, {"ion pair": "e⁻ + CoFCl(tmeda) → CoFCl⁻ + tmeda⁺ + e⁻", "eV": {"ωB97M-V": 7.2, "PBE0-D3(BJ)": 6.86, "r²SCAN-D4": 6.53, "B2GP-PLYP-D3(BJ)": 7.24}, "agreement": "They agree on its sign, and span 0.71 eV (10% of ωB97M-V's).", "of_which_eV": {"zero-point": -0.15, "spin–orbit": 0.0}}]}], "notes": ["In ωB97M-V the lowest dissociative ionisation here is e⁻ + CoFCl(tmeda) → CoFCl + tmeda⁺ + 2 e⁻, at 9.51 eV. It's the lowest in the other methods too.", "In ωB97M-V the lowest dissociative attachment here is e⁻ + CoFCl(tmeda) → CoFCl⁻ + tmeda, at 0.01 eV. It's the lowest in the other methods too."]}, "structures": [{"species": "CoFCl(tmeda)", "spin": "quartet", "⟨S²⟩_in_ωB97M-V": 3.76, "in_ωB97X-D3(BJ)": {"parts": [{"part": "Co", "count": 1, "Hirshfeld_charge_e": 0.3, "Hirshfeld_spin": 2.67}, {"part": "F", "count": 1, "distances_Å": {"Co–F": 1.836}, "Hirshfeld_charge_e": -0.39, "Hirshfeld_spin": 0.1}, {"part": "Cl", "count": 1, "distances_Å": {"Co–Cl": 2.218}, "Hirshfeld_charge_e": -0.38, "Hirshfeld_spin": 0.09}, {"part": "tmeda", "count": 1, "distances_Å": {"Co–N": [2.128, 2.133]}, "Hirshfeld_charge_e": 0.48, "Hirshfeld_spin": 0.14}], "angles_degrees": {"Cl–Co–F": [136], "Cl–Co–N": [108, 109], "F–Co–N": [102, 104], "N–Co–N": [87]}, "zero_point_energy_eV": 6.3, "atoms_Å": "Co 0.000 0.000 0.000; F -1.619 -0.069 -0.863; Cl 0.868 1.144 1.690; C 1.335 -2.281 1.423; N 0.460 -2.061 0.262; C -0.790 -2.823 0.408; C 1.137 -2.397 -1.007; C 2.107 -1.297 -1.427; N 1.416 -0.003 -1.595; C 0.680 0.057 -2.869; C 2.365 1.116 -1.501; H 1.606 -3.349 1.514; H 2.246 -1.675 1.338; H 0.817 -1.950 2.332; H -0.596 -3.912 0.408; H -1.267 -2.547 1.358; H -1.475 -2.555 -0.406; H 1.673 -3.361 -0.924; H 0.360 -2.520 -1.774; H 2.876 -1.163 -0.653; H 2.628 -1.589 -2.358; H -0.069 -0.742 -2.917; H 1.374 -0.022 -3.726; H 0.133 1.008 -2.923; H 3.135 1.053 -2.292; H 1.817 2.062 -1.607; H 2.838 1.113 -0.511"}}, {"species": "CoFCl(tmeda)⁺", "spin": "quintet", "⟨S²⟩_in_ωB97M-V": 6.01, "spins_relaxed": ["singlet", "triplet", "quintet"], "electronic_energies_of_other_low_spins_over_this_one_eV": {"triplet": {"ωB97M-V": 0.42, "PBE0-D3(BJ)": 0.52, "r²SCAN-D4": 0.38, "B2GP-PLYP-D3(BJ)": 0.38}}, "starts_relaxed": {"by the learned potential": 72, "by DFT": 7}, "in_ωB97X-D3(BJ)": {"parts": [{"part": "Co", "count": 1, "Hirshfeld_charge_e": 0.5, "Hirshfeld_spin": 3.02}, {"part": "F", "count": 1, "distances_Å": {"Co–F": 1.728}, "Hirshfeld_charge_e": -0.23, "Hirshfeld_spin": 0.29}, {"part": "Cl", "count": 1, "distances_Å": {"Co–Cl": 2.085}, "Hirshfeld_charge_e": -0.11, "Hirshfeld_spin": 0.34}, {"part": "tmeda", "count": 1, "distances_Å": {"Co–N": [2.058, 2.063]}, "Hirshfeld_charge_e": 0.84, "Hirshfeld_spin": 0.35}], "angles_degrees": {"Cl–Co–F": [132], "Cl–Co–N": [110, 111], "F–Co–N": [102, 104], "N–Co–N": [88]}, "zero_point_energy_eV": 6.352, "atoms_Å": "Co 0.000 0.000 0.000; F -1.553 -0.258 -0.713; Cl 0.849 1.647 0.955; C 0.561 -1.167 -2.587; N 1.326 -0.791 -1.368; C 2.395 0.169 -1.736; C 1.894 -1.990 -0.695; C 0.831 -2.671 0.154; N 0.253 -1.705 1.125; C 1.166 -1.468 2.271; C -1.063 -2.175 1.626; H 1.245 -1.610 -3.328; H -0.230 -1.884 -2.339; H 0.091 -0.271 -3.012; H 3.089 -0.300 -2.452; H 1.944 1.056 -2.198; H 2.944 0.478 -0.837; H 2.299 -2.690 -1.443; H 2.733 -1.657 -0.069; H 0.010 -3.040 -0.477; H 1.256 -3.538 0.686; H 2.131 -1.080 1.925; H 1.323 -2.412 2.818; H 0.717 -0.727 2.944; H -0.939 -3.124 2.172; H -1.480 -1.420 2.307; H -1.752 -2.316 0.785"}}, {"species": "CoFCl(tmeda)⁻", "spin": "triplet", "⟨S²⟩_in_ωB97M-V": 2.04, "spins_relaxed": ["singlet", "triplet", "quintet"], "starts_relaxed": {"by the learned potential": 52, "by DFT": 6}, "in_ωB97X-D3(BJ)": {"parts": [{"part": "Co", "count": 1, "Hirshfeld_charge_e": -0.05, "Hirshfeld_spin": 1.93}, {"part": "F", "count": 1, "distances_Å": {"Co–F": 1.832}, "Hirshfeld_charge_e": -0.4, "Hirshfeld_spin": 0.04}, {"part": "Cl", "count": 1, "distances_Å": {"Co–Cl": 2.17}, "Hirshfeld_charge_e": -0.43, "Hirshfeld_spin": 0.04}, {"part": "tmeda", "count": 1, "distances_Å": {"Co–N": [4.367, 4.825]}, "Hirshfeld_charge_e": -0.13, "Hirshfeld_spin": -0.01}], "angles_degrees": {"Cl–Co–F": [175], "Cl–Co–N": [80, 116], "F–Co–N": [60, 95], "N–Co–N": [37]}, "zero_point_energy_eV": 6.187, "atoms_Å": "Co 0.000 0.000 0.000; F -1.516 -0.964 0.357; Cl 1.692 1.259 -0.510; C -1.041 4.195 -2.894; N -2.228 3.432 -2.558; C -3.269 3.597 -3.549; C -1.880 2.035 -2.318; C -3.043 1.128 -1.929; N -3.932 1.672 -0.901; C -4.944 0.683 -0.568; C -3.209 2.081 0.301; H -0.590 3.881 -3.864; H -1.287 5.268 -2.961; H -0.277 4.058 -2.113; H -3.476 4.670 -3.692; H -2.993 3.168 -4.542; H -4.196 3.117 -3.201; H -1.402 1.583 -3.219; H -1.108 2.008 -1.534; H -2.598 0.165 -1.602; H -3.666 0.912 -2.816; H -5.657 1.108 0.159; H -4.508 -0.241 -0.132; H -5.508 0.405 -1.474; H -2.517 2.899 0.057; H -3.935 2.464 1.037; H -2.641 1.246 0.756"}}], "notes_on_the_results": {"doubts": ["In the reference determinant of B2GP-PLYP-D3(BJ), CoFCl(tmeda)⁻ is a mixture of spins (⟨S²⟩ is 2.37, against 2.00 for a pure triplet), which makes B2GP-PLYP-D3(BJ) less sure.", "In the reference determinant of B2GP-PLYP-D3(BJ), CoF(tmeda) is a mixture of spins (⟨S²⟩ is 2.51, against 2.00 for a pure triplet), which makes B2GP-PLYP-D3(BJ) less sure.", "In the reference determinant of B2GP-PLYP-D3(BJ), CoFCl⁻ is a mixture of spins (⟨S²⟩ is 2.45, against 2.00 for a pure triplet), which makes B2GP-PLYP-D3(BJ) less sure."]}, "run_times": ["ωB97X-D3(BJ) relaxations of a neutral species, with its vibrations, and its single points in four functionals and with spin–orbit coupling, and its ions at that structure, its Hartree–Fock orbitals and its dipole in small fields, in PySCF, 3 runs (26 to 27 atoms): 3,676 to 4,186 s each on 16 vCPUs (AMD EPYC).", "search over the ions' shapes, conformers and spins, with the learned potential OrbMol-v2, 5 runs (3 to 27 atoms): 24 to 265 s each on 4 vCPUs (AMD EPYC, Intel Xeon).", "ωB97X-D3(BJ) relaxations of a cation, with its vibrations, and its single points in four functionals and with spin–orbit coupling, in PySCF, 3 runs (26 to 27 atoms): 1,655 to 4,428 s each on 16 vCPUs (AMD EPYC, Intel Xeon).", "ωB97X-D3(BJ) relaxations of an anion, with its vibrations, and its single points in four functionals and with spin–orbit coupling, in PySCF, 2 runs (26 to 27 atoms): 3,898 to 6,769 s each on 16 vCPUs (AMD EPYC).", "ωB97X-D3(BJ) relaxations of an anion, with a single point in ωB97M-V, in PySCF, 2 runs (26 to 27 atoms): 256 to 933 s each on 8 vCPUs (AMD EPYC).", "ωB97X-D3(BJ) relaxations of an anion, in PySCF (26 atoms): 5,524 s on 16 vCPUs (AMD EPYC).", "ωB97X-D3(BJ) relaxations of a neutral species, with its vibrations, and its single points in four functionals and with spin–orbit coupling, and its ions at that structure, its Hartree–Fock orbitals and its dipole in small fields, in PySCF, 3 runs (1 to 3 atoms): 14 to 623 s each on 4 vCPUs (AMD EPYC).", "ωB97X-D3(BJ) relaxations of a cation, with its vibrations, and its single points in four functionals and with spin–orbit coupling, in PySCF, 3 runs (1 to 3 atoms): 10 to 474 s each on 4 vCPUs (AMD EPYC).", "ωB97X-D3(BJ) relaxations of an anion, with its vibrations, and its single points in four functionals and with spin–orbit coupling, in PySCF, 3 runs (1 to 3 atoms): 13 to 596 s each on 4 vCPUs (AMD EPYC).", "search over shapes, conformers and spins, with the learned potential OrbMol-v2, 2 runs (3 to 26 atoms): 14 to 129 s each on 4 vCPUs (AMD EPYC).", "ωB97X-D3(BJ) relaxations of a neutral species, with its vibrations, and its single points in four functionals and with spin–orbit coupling, and its ions at that structure, its Hartree–Fock orbitals and its dipole in small fields, in PySCF (24 atoms): 920 s on 8 vCPUs (AMD EPYC).", "ωB97X-D3(BJ) relaxations of a cation, with its vibrations, and its single points in four functionals and with spin–orbit coupling, in PySCF, 2 runs (24 atoms): 531 to 1,461 s each on 8 vCPUs (AMD EPYC).", "ωB97X-D3(BJ) relaxations of an anion, in PySCF (24 atoms): 140 s on 8 vCPUs (AMD EPYC)."]}